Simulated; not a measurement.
{"formula": "Ho5Ir3", "space_group": "P4/ncc", "property": "Bader charges", "method": {"name": "r²SCAN, with Bader's analysis of the density", "program": "our DFT code", "known_error": "In our tests on ten compounds of lanthanides with 4f in the core, our DFT code's charge on the lanthanide was 0.03 to 0.08 e higher than VASP's, and no other element's differed by more."}, "notes": ["Sites are numbered by element in the order of the structure's list, and are given only where an element's atoms differ by 0.05 e or more.", "A Bader charge is not an oxidation state: in a salt it's usually smaller, and in an alloy it also counts how the atoms share the space.", "Our own script averages the atoms' charges, and gives any maximum of the density on a bond between two like atoms of a non-metal or metalloid to those atoms.", "Electrons between the atoms, as in an electride, count as an atom's unless the density has a maximum there.", "The values leave out spin–orbit coupling.", "The remaining notes are on the crystal's structure and ground state.", "Ho is calculated as trivalent, with its 4f electrons held in the core, so their moment and levels are left out. Its PAW file is pslibrary's, regenerated with an added f projector that was set by agreement with VASP.", "The ground state's values with spin–orbit coupling are our DFT code's without it, plus the changes that VASP finds in r²SCAN, since our DFT code can't add it with our PAW files that hold 4f electrons in the core."], "caution": "The crystal's structure or ground state is in some doubt; see the notes after the results.", "values": {"mean_charges_e": {"Ho": 1.42, "Ir": -2.36}, "charges_of_unlike_sites_e": {"Ho1": 1.24, "Ho2": 1.46, "Ir1": -2.0, "Ir2": -2.55}, "mean_basin_volumes_Å3": {"Ho": 17.3, "Ir": 32.1}}, "structure": {"origin_choice": 2, "cell": {"a": 10.757, "c": 6.321}, "sites": [["Ho", "4b", 0.75, 0.25, 0], ["Ho", "16g", 0.0418, 0.1617, 0.1167], ["Ir", "4c", 0.25, 0.25, 0.3699], ["Ir", "8f", 0.0966, 0.9034, 0.25]], "relaxed_in": "r²SCAN", "starting_structure": "a calculated one from the Materials Project"}, "ground_state": {"method": "r²SCAN", "program": "our DFT code", "energy_above_hull_meV_per_atom": 0, "magnetic_order_without_4f_moments": "none"}, "notes_on_the_results": {"notes": ["The remaining notes are on the crystal's structure and ground state.", "Learned potentials relaxed some other structures of this formula and put them higher, and DFT didn't calculate them, so one may still be lower."]}, "run_times": {"this_property": ["Our DFT code, r²SCAN single point with Bader charges (32 atoms, 128 k-points): 44 s on 16 vCPUs (AMD EPYC)."]}}